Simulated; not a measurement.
{"formula": "LiNb3O8", "space_group": "Cmcm", "property": "lattice thermal conductivity", "of": {"temperature_K": 600}, "method": {"name": "the phonons' Boltzmann equation by relaxation times, with three-phonon and isotope scattering, and wave-like tunnelling between branches, on forces from r²SCAN", "program": "The DFT code and phono3py 4.13, with our own scripts for the force constants", "known_error": "In our tests near 300 K, some in PBEsol, crystals that were too anharmonic for this method or had imaginary modes came out at 0.3 to 4 times the measured value."}, "notes": ["The crystal is taken as perfectly ordered, and any mixing of its elements on one kind of site, as in a solid solution, would usually lower the conductivity, and greatly if their masses differ widely.", "An element's sites are numbered in the order in which the structure lists them.", "Wavevectors q are in the reciprocal axes of the conventional cell. After ≡ comes the shortest equivalent one.", "The remaining notes are on the crystal's structure and ground state.", "In a wide-gap oxide of Ti, V, Nb, Ta, Mo or W, the gap in r²SCAN is typically 0 to 15% below the measured edge of absorption, by our tests."], "caution": "Some of these results are doubtful; see the notes after them.", "structure": {"cell": {"a": 3.804, "b": 20.675, "c": 8.832}, "sites": [["Li", "4c", 0, 0.0139, 0.25], ["Nb", "4c", 0, 0.2596, 0.25], ["Nb", "8f", 0, 0.1274, 0.5562], ["O", "4c", 0, 0.788, 0.25], ["O", "4c", 0, 0.9208, 0.25], ["O", "8f", 0, 0.0645, 0.0746], ["O", "8f", 0, 0.2039, 0.0919], ["O", "8f", 0, 0.3469, 0.0909]], "relaxed_in": "r²SCAN", "starting_structure": "a guess, made by putting other elements into another crystal's structure, and relaxing or resizing it with learned potentials"}, "values": {"conductivity_W_per_m_K": null}, "ground_state": {"method": "r²SCAN", "program": "dft", "energy_above_hull_meV_per_atom": 36, "magnetic_order": "none"}, "notes_on_the_results": {"notes": ["The conductivity isn't settled, since the fitted force constants give imaginary phonons, among them one of 14i cm⁻¹ at the zone-boundary point q = (1, 0, 0) ≡ (0, 1, 0) (in the Brillouin zone of Cmcm), moving the atoms mostly along a, with 68% of its kinetic energy on Nb (46% on Nb2 and 22% on Nb1) and 32% on O, so the crystal may be unstable at 0 K in this method, though the error from the fit or the k-points can be as large in a soft mode.", "With the imaginary modes simply left out, phono3py gives 3.2 W/(m K) at 600 K, as a mean over directions, with principal values from 1.4 to 5.3. That is by relaxation times and tunnelling, and without four-phonon scattering. It may be far off, and counts as no value. In our test in DFT, five real crystals with modes of up to 110i cm⁻¹ came out at 0.3 to 1.9 times their measured conductivities.", "Its harmonic spectrum, by frozen waves, leaves it unsettled whether any mode is imaginary. The lowest came out at 10i cm⁻¹ at the zone-boundary point q = (1, 0, 0) ≡ (0, 1, 0).", "The remaining notes are on the crystal's structure and ground state.", "The crystal lies 36 meV per atom above another structure of this formula, a measured one (COD 9015591) in space group P2_1/c."]}, "run_times": {"this_property": ["Drawing of randomly displaced supercells: 2 s on 4 vCPUs (Intel Xeon).", "r²SCAN single point, 10 runs (120 atoms, 1 k-point): 20 to 25 s each on 4 vCPUs (AMD EPYC), summing to 3.8 min.", "r²SCAN single point, 52 runs: from 6 s (96 atoms, 2 k-points) to 35 s (120 atoms, 2×2×2 k-mesh) on 16 vCPUs, summing to 13 min.", "r²SCAN DFPT permittivity and Born charges with their ground state (24 atoms, 36 k-points, further k-points of its own for the field's response): 23 s on 16 vCPUs (AMD EPYC).", "phono3py, harmonic phonons, after a fit of force constants to given forces (24 atoms, 270 q-points): 86 s on 16 vCPUs (Intel Xeon).", "phono3py, phonon Boltzmann transport by relaxation times with three-phonon scattering, after a fit of force constants to given forces (24 atoms, 270 q-points): 3.6 min on 16 vCPUs (Intel Xeon).", "Together these used 5.3 vCPU-hours."]}}